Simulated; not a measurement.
{"formula": "Bi3SbTe6", "space_group": "R-3m", "property": "point defect", "of": {"defect": "interstitial H"}, "method": {"name": "r²SCAN+rVV10 supercell at one k-point, searched from several starting structures in PBEsol, corrected for its size, and set against HSE06's band edges, with the energies of the states that are stable or nearly so from a larger supercell of 120 atoms", "program": "VASP 6.6.1, with our DFT code for the band edges and the permittivity, and pydefect 0.10.1 for the correction", "known_error": "Hydrogen's levels were 0.07 eV from measured ones on average in eight semiconductors; formation energies were 0.5 eV off for Schottky and Frenkel pairs, nearly all in halides, and a like calculation of neutral oxygen vacancies was 0.8 eV off; those tests had no larger supercell."}, "notes": ["Charges from +3 to −1 were calculated, in a supercell of 60 atoms whose images lie 11.6 Å apart. There, at one mean-value k-point, away from Γ, VASP relaxed 39 defect structures with PBEsol, and then, with r²SCAN+rVV10, the best at each charge that the defect held. A relaxation stops, often at its first step in the second functional, once it is predicted to gain under 4 meV more in the first or 8 meV in the second, and that gain is counted. One that runs out of steps may have up to 50 meV left. The size correction (after Kumagai and Oba) uses a static permittivity of 25 to 124 by axis.", "H₂ is taken as no richer than at 1000 K and 1 bar, and all else is at 0 K.", "The remaining notes are on the crystal's structure and ground state.", "The ground state's band edges weren't searched for again with spin–orbit coupling, so its gap with that may be too wide. The ground state's two gaps alone don't show whether spin–orbit coupling has inverted the bands.", "Without spin–orbit coupling, the gap in r²SCAN+rVV10 of a compound of Pb, Bi or Po can be far wider than the real one, as it is in PbTe and Bi₂Te₃.", "With spin–orbit coupling a gap in r²SCAN+rVV10 is usually too narrow, unless the bands are inverted, so it needn't be nearer the real one than the gap without."], "caution": "Some of these results are doubtful; see the notes after them.", "values": {"host_band_gap_eV": 0.71, "stable_charges": [1, -1], "further_charges_may_be_stable": true, "transition_levels": [{"charges": "+1/-1", "above_valence_band_eV": 0.63, "below_conduction_band_eV": 0.09}], "formation_energy_with_fermi_level_at_valence_band_top_eV": {"+1": 1.18, "-1": 2.43}, "formation_energy_with_fermi_level_in_mid_gap_eV": 1.54, "growth_for_these_energies": {"favours_the_defect": "most", "chemical_potentials_from_elements_at_0_K_eV": {"H": -0.71}, "in_equilibrium_with": ["H₂ gas at 1000 K and 1 bar"]}}, "structure": {"cell": {"a": 8.737, "c": 31.327}, "sites": [["Bi", "18h", 0.1659, 0.8341, 0.7316], ["Sb", "6c", 0, 0, 0.3972], ["Te", "3a", 0, 0, 0], ["Te", "6c", 0, 0, 0.2126], ["Te", "9e", 0.5, 0, 0], ["Te", "18h", 0.162, 0.838, 0.5481]], "relaxed_in": "r²SCAN+rVV10", "starting_structure": "an ordered model of a disordered alloy, made by putting other elements into a structure from the Materials Project or the Crystallography Open Database and relaxing it with the learned potential PET-OMat"}, "ground_state": {"method": "r²SCAN+rVV10", "program": "our DFT code", "energy_above_hull_meV_per_atom": 0, "magnetic_order": "none"}, "notes_on_the_results": {"notes": ["Aligned by the mean electrostatic potential, HSE06's valence-band top lies 0.14 eV below r²SCAN+rVV10's, and its conduction-band bottom 0.03 eV above r²SCAN+rVV10's, whose gap is 0.55 eV with the supercell's settings. These values leave out spin–orbit coupling, which narrows the ground state's gap by 0.41 eV. Unless it is said below, a deep level stays put while those edges move, so its depth changes by that edge's shift.", "With r²SCAN+rVV10, VASP also relaxed the states that are stable or nearly so in a larger supercell, of 120 atoms whose images lie 16.9 Å apart, and corrected them likewise. That changed their energies by −0.01 eV at +1, +0.03 eV at 0 and +0.07 eV at −1. The results include those changes, while the structures and any other state's energy are the first cell's. Counting from the valence-band top, the first cell alone gave (+1/−1) at 0.58 eV.", "The level (+1/−1) takes more than one electron at once, but there the charge 0 lies 0.09 eV higher by a hydrogen-like estimate, so near that a negative U isn't shown.", "At a charge of +1, it has 2 Te at 1.81 to 2.13 Å. At a charge of −1, it has 1 Sb at 1.81 Å.", "The level (+1/−1) lies so near the conduction-band bottom that the charge −1 may not be stable. Only its likeliest places were calculated, so a lower one may have been missed. Only the nearest neighbours are listed, so longer bonds may be left out."]}, "run_times": {"this_property": ["Our DFT code, r²SCAN single point (20 atoms, 16 k-points): 9 s on 4 vCPUs (AMD EPYC).", "Our DFT code, r²SCAN single point (20 atoms, 108 k-points): 12 s on 16 vCPUs (AMD EPYC).", "Our DFT code, r²SCAN single point with band energies, 2 runs (20 atoms, 36 k-points): 12 s (bands at 14 k-points) and 15 s (bands at 39 k-points) on 16 vCPUs (AMD EPYC).", "Our DFT code, r²SCAN single point with band energies (20 atoms, 36 k-points, bands at 4 k-points): 22 s on 4 vCPUs (AMD EPYC).", "Our DFT code, HSE06 single point with band energies (20 atoms, 25 k-points, bands at 5 k-points): 4.0 min on 32 vCPUs (AMD EPYC).", "Our DFT code, r²SCAN DFPT Γ-point phonons, permittivity and Born charges with their ground state (20 atoms, 108 k-points, 108-point k-mesh for the density and further k-points of its own for the field's response): 15 min on 16 vCPUs (Intel Xeon).", "pydefect, finite-size charge corrections, 40 runs: 2 to 5 s each on 4 vCPUs, summing to 2.2 min.", "Its runs, timed or not, include those on the perfect crystal, and any on an element, but not those behind its hull of competing phases."]}}